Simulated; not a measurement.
{"formula": "Ba4Ag3Zn", "space_group": "Pmm2", "property": "relaxed structure and formation energy", "method": {"name": "r²SCAN", "program": "dft", "known_error": "On alloys and other crystals with few anions or none in our tests, it missed measured formation enthalpies by 0.05 eV per atom and volumes by 1.5% on average. Its competing phases and elements may have used one too. Put on one zero, their energies agreed within 0.13 meV per atom in nine of ten, but about one magnetic run in fifty ended in another state."}, "notes": ["A learned potential took the relaxation's first steps, and DFT finished it. No distortion of lower symmetry was looked for, except any that an order of spins or orbitals brings, so the crystal may be unstable against one.", "The hull is built from a list of measured and predicted phases of these elements, in the same method. Most of those were relaxed by a learned potential and then loosely by DFT, which in a few left the potential's cell as it was.", "In our tests the cohesive energies of 22 transition metals missed by 0.4 eV per atom on average, and a compound carries its elements' errors in proportion.", "The states at the Fermi level are averaged over about 0.1 eV.", "A label such as Ba1 counts that element's sites, in the structure's order.", "The formation energy is relative to bcc Ba, fcc Ag and hcp Zn.", "Our list of phases has no other structure of this formula, so none was compared."], "values": {"formation_energy_eV_per_atom": -0.235, "energy_above_hull_meV_per_atom": 12, "cohesive_energy_eV_per_atom": 2.51, "band_gap_eV": 0.0, "states_at_fermi_level_per_eV_per_atom": 0.79, "unenhanced_sommerfeld_coefficient_mJ_per_K2_per_mol_of_atoms": 1.85, "density_g_per_cm3": 5.36, "volume_Å3_per_atom": 36.31, "magnetic_order": "none", "dimensions_of_bonding": 3, "is_polar": true, "nearest_neighbours_Å": {"Ag–Zn": 2.86, "Ag–Ag": 2.95, "Ba–Ag": 3.39, "Ba–Zn": 3.41}, "neighbours": {"Ba1": "3 Ag (2 at 3.39 and 1 at 3.70 Å), 4 Zn at 3.56 Å and 6 Ba (2 at 4.26 and 4 at 4.40 Å)", "Ba2": "2 Zn at 3.41 Å, 5 Ag (4 at 3.56 and 1 at 3.70 Å) and 6 Ba (2 at 4.26 and 4 at 4.40 Å)", "Ba3": "7 Ag (2 at 3.45, 4 at 3.53 and 1 at 3.81 Å) and 6 Ba (2 at 4.25 and 4 at 4.40 Å)", "Ba4": "6 Ag (2 at 3.46 and 4 at 3.54 Å), 1 Zn at 3.78 Å and 6 Ba (2 at 4.25 and 4 at 4.40 Å)", "Ag1 and Ag2": "2 Ag at 2.95 Å (114° apart) and 7 Ba at 3.45 to 3.70 Å", "Ag3": "2 Zn at 2.86 Å (120° apart) and 7 Ba (2 at 3.39, 4 at 3.56 and 1 at 3.81 Å)", "Zn": "2 Ag at 2.86 Å (120° apart) and 7 Ba (2 at 3.41, 4 at 3.56 and 1 at 3.78 Å)"}, "lowest_mixture_of_other_formulas": [{"formula": "BaAg", "space_group": "Pnma", "share_of_atoms": 0.75, "formation_energy_eV_per_atom": -0.267, "structure_is_from": "the Materials Project"}, {"formula": "Ba2Zn3", "space_group": "Immm", "share_of_atoms": 0.156, "formation_energy_eV_per_atom": -0.215, "structure_is_from": "Alexandria"}, {"formula": "Ba2Zn", "space_group": "I4/mmm", "share_of_atoms": 0.094, "formation_energy_eV_per_atom": -0.149, "structure_is_from": "the Materials Project"}], "energy_above_that_mixture_meV_per_atom": 12}, "structure": {"cell": {"a": 4.704, "b": 4.95, "c": 12.474}, "sites": [["Ba", "1a", 0, 0, 0], ["Ba", "1b", 0, 0.5, 0.2781], ["Ba", "1c", 0.5, 0, 0.501], ["Ba", "1d", 0.5, 0.5, 0.7776], ["Ag", "1a", 0, 0, 0.7034], ["Ag", "1b", 0, 0.5, 0.5743], ["Ag", "1c", 0.5, 0, 0.1959], ["Zn", "1d", 0.5, 0.5, 0.0805]], "relaxed_in": "r²SCAN", "before_relaxation": {"source": "a calculated one from the Alexandria database", "space_group": "Pmm2", "cell": {"a": 4.721, "b": 4.952, "c": 12.694}, "sites": [["Ba", "1a", 0, 0, 0], ["Ba", "1b", 0, 0.5, 0.2799], ["Ba", "1c", 0.5, 0, 0.5023], ["Ba", "1d", 0.5, 0.5, 0.779], ["Ag", "1a", 0, 0, 0.7064], ["Ag", "1b", 0, 0.5, 0.5742], ["Ag", "1c", 0.5, 0, 0.1983], ["Zn", "1d", 0.5, 0.5, 0.0806]]}}, "notes_on_the_results": {"notes": ["The relaxed crystal is itself among the listed phases, one from Alexandria.", "No lower state came from starting with parallel or opposed spins."]}, "run_times": {"relaxation_and_ground_state": ["The learned potential PET-MAD, first guess at the structure, which DFT may not use (8 atoms): 15 s on 4 vCPUs (AMD EPYC).", "r²SCAN single point, 9 runs (8 atoms): from 17 s (100 k-points, light settings) to 46 s (100 k-points, spin-polarised, light settings) on 4 vCPUs (AMD EPYC), summing to 5.0 min.", "r²SCAN single point, 2 runs (16 atoms, spin-polarised, light settings): 41 s (50 k-points) and 52 s (75 k-points) on 16 vCPUs (AMD EPYC).", "r²SCAN relaxation, 2 runs (8 atoms, 6 steps): 12 s (128 k-points) and 40 s (280 k-points) on 16 vCPUs (AMD EPYC).", "r²SCAN single point with band energies (8 atoms, 168 k-points, bands at 158 k-points): 25 s on 16 vCPUs (AMD EPYC).", "Together these used 66 vCPU-minutes."]}}